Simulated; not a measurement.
{"formula": "GdOs2B2", "space_group": "Fddd", "property": "Bader charges", "method": {"name": "r²SCAN, with Bader's analysis of the density", "program": "our DFT code", "known_error": "In our tests on over 100 crystals, our DFT code's and VASP's mean charges of an element differed by 0.01 e in the median, and by about 0.3 e at most, in perchlorates, where our DFT code's match a calculation with all the electrons."}, "notes": ["A Bader charge is not an oxidation state: in a salt it's usually smaller, and in an alloy it also counts how the atoms share the space.", "Our own script averages the atoms' charges, and gives any maximum of the density on a bond between two like atoms of a non-metal or metalloid to those atoms.", "Electrons between the atoms, as in an electride, count as an atom's unless the density has a maximum there.", "The values leave out spin–orbit coupling.", "The remaining notes are on the crystal's structure and ground state.", "r²SCAN can choose the wrong magnetic order in a metal."], "caution": "The crystal's structure or ground state is in some doubt; see the notes after the results.", "values": {"mean_charges_e": {"Gd": 1.68, "Os": -0.59, "B": -0.25}, "mean_basin_volumes_Å3": {"Gd": 16.8, "Os": 19.3, "B": 9.1}}, "structure": {"origin_choice": 2, "cell": {"a": 6.674, "b": 8.958, "c": 9.835}, "sites": [["Gd", "8a", 0.125, 0.125, 0.125], ["Os", "16g", 0.125, 0.125, 0.4867], ["B", "16f", 0.125, 0.4359, 0.125]], "relaxed_in": "r²SCAN", "starting_structure": "a calculated one from the Materials Project"}, "ground_state": {"method": "r²SCAN", "program": "our DFT code", "energy_above_hull_meV_per_atom": 0, "magnetic_order": "ferromagnetic", "kind_of_order_is_decided_in_this_method": false}, "notes_on_the_results": {"notes": ["The remaining notes are on the crystal's structure and ground state.", "The magnetic order is undecided, since the lowest states are too close to rank with confidence."]}, "run_times": {"this_property": ["Our DFT code, r²SCAN single point with Bader charges (10 atoms, 576 k-points, spin-polarised): 36 s on 16 vCPUs (AMD EPYC)."]}}